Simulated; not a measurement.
{"material": "CaAg", "structure_type": "space group Cmcm", "space_group": "Cmcm (63)", "method": "Plane-wave PAW DFT, on a perfect, fully ordered crystal. r²SCAN, PBEsol and RPBE each relaxed it at 0 K within its space group, and searched its primitive cell for a lower electronic or magnetic state. Each keeps its own lattice. The main method is r²SCAN, whose lattice and moments any further method takes, with no such search. Spin–orbit coupling is left out unless it's named. Each film or square line is a flawless single crystal at 295 K, with the bulk's bands, and with walls that are assumed to scatter every electron diffusely. Grain boundaries, liners, surface states and confinement are left out, so the narrowest widths only show that model's limit. It's solved in the relaxation-time approximation, in which each state takes the transport time of the nearest patch of the Fermi surface in the bulk's full Boltzmann solution for scattering by phonons. A mean is over 192 evenly spread orientations, as for long grains in series.", "lab_check": "This model passed its lab check on elemental metals' films. With diffuse faces the main method differed from 16 measured rises in resistivity of thin single-crystal films, of 6 elemental metals and nearly all from one laboratory, by 39% on average (12 too low), where our limit for passing is 50%, and gave about half of the one magnet's. It differed from 12 less certain values by a factor of 1.5 on average. An earlier study of this model missed a stricter limit on more films. Lines are unchecked. No compound has a firm check.", "conventional_cell_by_method": {"r²SCAN": {"a_A": 4.091, "b_A": 11.3064, "c_A": 4.6327}, "PBEsol": {"a_A": 4.0083, "b_A": 11.1728, "c_A": 4.61}, "RPBE": {"a_A": 4.156, "b_A": 11.6122, "c_A": 4.7685}}, "primitive_cell_in_r²SCAN": {"vectors_A": [[2.0455, -5.6532, 0.0], [2.0455, 5.6532, 0.0], [0.0, 0.0, 4.6327]], "fractional_sites": [["Ca", 0.8584, 0.1416, 0.25], ["Ca", 0.1416, 0.8584, 0.75], ["Ag", 0.5734, 0.4266, 0.25], ["Ag", 0.4266, 0.5734, 0.75]]}, "largest_difference_from_a_fuller_solution_on_the_Cartesian_axes_at_5_to_20_nm_percent": {"r²SCAN": 1.7, "PBEsol": 2.3, "RPBE": 2.3, "r²SCAN with spin–orbit coupling": 1.9}, "widths_nm": [2, 3, 4, 5, 7, 10, 15, 20, 30, 50], "mean_resistivity_uohm_cm": {"r²SCAN": {"bulk": 11.9, "film": [45.2, 35.4, 30.2, 26.8, 22.9, 19.7, 17.1, 15.8, 14.4, 13.3], "line": [86.9, 62.5, 50.2, 42.7, 34.0, 27.4, 22.1, 19.5, 16.8, 14.7]}, "PBEsol": {"bulk": 11.1, "film": [44.1, 34.4, 29.2, 25.9, 22.0, 18.9, 16.3, 15.0, 13.6, 12.6], "line": [85.8, 61.6, 49.3, 41.8, 33.1, 26.5, 21.3, 18.7, 16.0, 14.0]}, "RPBE": {"bulk": 10.9, "film": [45.6, 35.4, 30.0, 26.6, 22.4, 19.1, 16.4, 15.0, 13.6, 12.4], "line": [90.9, 64.8, 51.7, 43.7, 34.4, 27.4, 21.8, 19.0, 16.2, 13.9]}, "r²SCAN with spin–orbit coupling": {"bulk": 12.1, "film": [45.7, 35.8, 30.5, 27.2, 23.2, 20.0, 17.4, 16.0, 14.7, 13.6], "line": [87.6, 63.1, 50.7, 43.1, 34.4, 27.7, 22.4, 19.8, 17.1, 15.0]}}, "least_and_most_of_the_orientations_tried_in_r²SCAN_uohm_cm": {"film": {"5 nm": [12.6, 35.4], "10 nm": [10.2, 24.9], "20 nm": [8.87, 19.5]}, "line": {"5 nm": [21.1, 51.5], "10 nm": [14.6, 33.0], "20 nm": [11.1, 23.4]}}, "by_top_face_in_r²SCAN_uohm_cm": {"(001), with the current along [100]": {"film": {"5 nm": 25.1, "10 nm": 20.5, "20 nm": 17.7}, "line": {"5 nm": 37.9, "10 nm": 26.6, "20 nm": 20.7}}, "(001), with the current at right angles to [100]": {"film": {"5 nm": 32.7, "10 nm": 24.5, "20 nm": 19.2}, "line": {"5 nm": 48.7, "10 nm": 31.4, "20 nm": 22.2}}, "(100), with the current along [001]": {"film": {"5 nm": 12.6, "10 nm": 10.2, "20 nm": 8.87}, "line": {"5 nm": 21.1, "10 nm": 14.6, "20 nm": 11.1}}, "(100), with the current at right angles to [001]": {"film": {"5 nm": 23.8, "10 nm": 18.6, "20 nm": 15.9}, "line": {"5 nm": 48.8, "10 nm": 31.4, "20 nm": 22.2}}, "(010), with the current along [100]": {"film": {"5 nm": 26.4, "10 nm": 20.8, "20 nm": 17.8}, "line": {"5 nm": 38.0, "10 nm": 26.6, "20 nm": 20.7}}, "(010), with the current at right angles to [100]": {"film": {"5 nm": 15.9, "10 nm": 12.1, "20 nm": 9.94}, "line": {"5 nm": 21.1, "10 nm": 14.6, "20 nm": 11.1}}, "(110), with the current along [001]": {"film": {"5 nm": 13.2, "10 nm": 10.5, "20 nm": 9.05}, "line": {"5 nm": 21.1, "10 nm": 14.6, "20 nm": 11.1}}, "(110), with the current at right angles to [001]": {"film": {"5 nm": 27.4, "10 nm": 20.7, "20 nm": 17.1}, "line": {"5 nm": 50.3, "10 nm": 32.3, "20 nm": 22.8}}, "(101), with the current along [10-1]": {"film": {"5 nm": 30.7, "10 nm": 21.1, "20 nm": 15.8}, "line": {"5 nm": 42.9, "10 nm": 26.8, "20 nm": 18.5}}, "(101), with the current at right angles to [10-1]": {"film": {"5 nm": 32.8, "10 nm": 23.4, "20 nm": 18.2}, "line": {"5 nm": 49.5, "10 nm": 32.0, "20 nm": 22.6}}, "(011), with the current along [100]": {"film": {"5 nm": 27.1, "10 nm": 21.2, "20 nm": 18.0}, "line": {"5 nm": 38.0, "10 nm": 26.7, "20 nm": 20.8}}, "(011), with the current at right angles to [100]": {"film": {"5 nm": 31.2, "10 nm": 22.3, "20 nm": 17.4}, "line": {"5 nm": 42.3, "10 nm": 27.5, "20 nm": 19.9}}, "(111), with the current along [1-10]": {"film": {"5 nm": 32.4, "10 nm": 23.4, "20 nm": 18.4}, "line": {"5 nm": 50.9, "10 nm": 32.7, "20 nm": 23.0}}, "(111), with the current at right angles to [1-10]": {"film": {"5 nm": 28.0, "10 nm": 19.6, "20 nm": 15.0}, "line": {"5 nm": 41.3, "10 nm": 25.9, "20 nm": 18.0}}}, "mean_resistivity_of_a_10_nm_line": {"range_across_methods_as_percent_of_their_mean": 4.3, "over_copper's_in_the_same_functional": {"r²SCAN": 3.37, "PBEsol": 3.31, "RPBE": 3.15, "r²SCAN with spin–orbit coupling": 3.41}}, "mean_resistivity_of_a_5_nm_line": {"range_across_methods_as_percent_of_their_mean": 4.3, "over_copper's_in_the_same_functional": {"r²SCAN": 2.94, "PBEsol": 2.91, "RPBE": 2.83, "r²SCAN with spin–orbit coupling": 2.97}}, "run_times": ["r²SCAN relaxation of the crystal, with a search for lower electronic states, in the DFT code (4 atoms): 369 s on 32 vCPUs (Intel Xeon).", "PBEsol relaxation of the crystal, with a search for lower electronic states, in the DFT code (4 atoms): 144 s on 32 vCPUs (Intel Xeon).", "RPBE relaxation of the crystal, with a search for lower electronic states, in the DFT code (4 atoms): 58 s on 32 vCPUs (AMD EPYC).", "r²SCAN phonons and phonon-limited resistivity, in the DFT code (4 atoms): 1,114 s on 32 vCPUs (AMD EPYC).", "PBEsol phonons and phonon-limited resistivity, in the DFT code (4 atoms): 444 s on 32 vCPUs (Intel Xeon).", "RPBE phonons and phonon-limited resistivity, in the DFT code (4 atoms): 448 s on 32 vCPUs (Intel Xeon).", "r²SCAN with spin–orbit coupling phonons and phonon-limited resistivity, in the DFT code (4 atoms): 5,346 s on 32 vCPUs (AMD EPYC)."]}